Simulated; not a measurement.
{"formula": "Na5CeO4", "space_group": "C2/m", "property": "optical response and colour of a metal", "method": {"name": "r²SCAN+U (U = 1 eV on Ce)", "program": "dft", "known_error": "In our tests on 21 metals, its reflectance near 633 nm missed the measured one by 4 percentage points in the median, but by 19 to 28 in copper, TiN and AuAl₂, and in an earlier test by 38 in VN."}, "notes": ["The spectrum is that of independent particles, without local fields or spin–orbit coupling. The free electrons' damping isn't calculated, but taken as 0.1 eV. The transitions between bands are smeared by 0.1 eV, and their lifetimes, which would smooth peaks and dips, are left out.", "A reflectance is a flat surface's at normal incidence, and the colour is that of its mirror reflection in daylight. They and ε are means over polarisations. The film is free-standing and has that mean ε, and the sunlight is AM1.5G. The sphere is far smaller than the wavelength, and a value for a range is a mean over photon energy. The dip is the lowest clear local minimum from 390 to 750 nm, and its place is only rough.", "The lowest plasmon is taken as the first energy at which ε₁ rises through zero with an ε₂ under 2, or under 5 if that zero is sharp. The strongest peak of energy loss can lie far higher."], "caution": "The crystal's structure or ground state is in some doubt; see the notes after the results.", "structure": {"cell": {"a": 14.406, "b": 3.517, "c": 6.827, "beta": 99.67}, "sites": [["Na", "2a", 0, 0, 0], ["Na", "4i", 0.3222, 0, 0.6344], ["Na", "4i", 0.3404, 0, 0.2055], ["Ce", "2c", 0, 0, 0.5], ["O", "4i", 0.1534, 0, 0.5741], ["O", "4i", 0.4941, 0, 0.7265]], "relaxed_in": "r²SCAN+U (U = 1 eV on Ce)", "starting_structure": "a calculated one from the Alexandria database"}, "values": {"unscreened_plasma_energy_of_free_electrons_eV": 1.55, "least_unscreened_plasma_energy_over_polarisations_eV": 0.25, "polarisation_of_plasmon_and_onset": "in the direction in which the crystal conducts best", "lowest_plasmon_eV": 1.48, "interband_onset_eV": 3.25, "width_of_clear_window_above_plasmon_eV": 1.77, "reflectance_percent": {"450 nm": 7, "550 nm": 15, "633 nm": 13, "650 nm": 13}, "permittivity_at_633_nm": {"ε1": 2.7, "ε2": 2.6}, "dip_in_reflectance": {"wavelength_nm": 470, "reflectance_percent": 6}, "interband_ε2": {"0.5 eV": 0.02, "0.75 eV": 0.41, "1 eV": 0.61, "1.25 eV": 1.7, "1.5 eV": 3.1, "2 eV": 2.7, "3 eV": 0.23, "5 eV": 3.5}, "colour_CIELAB": {"L*": 44, "a*": -6, "b*": 19, "C*": 20}, "sunlight_absorbed_by_an_opaque_piece_percent": 79, "daylight_through_a_10_nm_film_percent": 84, "width_of_hyperbolic_range_eV": 1.07, "absorption_of_a_small_sphere_in_water_um2_per_um3": {"400 to 700 nm": 6.9, "700 to 1350 nm": 11}, "mean_interband_ε2_from_800_to_2500_nm": 1.2}, "ground_state": {"method": "r²SCAN+U", "program": "dft", "energy_above_hull_meV_per_atom": 28, "magnetic_order": "none"}, "notes_on_the_results": {"notes": ["The free electrons' plasma energy is 1.55 eV (2.6 along b, 0.6 at 3° from c and 0.2 nearly perpendicular to the bc plane). The plasmon is given for light polarised in the direction in which the crystal conducts best. With the transitions between bands, the lowest plasmon lies at 1.48 eV, where that polarisation's ε₁ rises through zero and ε₂, with the free electrons' part, is 0.40.", "Up to 8 eV, the mean ε₂ of the transitions between bands has local peaks of 3.6 at 1.4 eV, 2.7 at 2.0 eV, 3.2 at 4.2 eV and 3.4 at 5.0 eV. For light polarised in the direction in which the crystal conducts best, the ε₂ of the transitions between bands first reaches 1 at 3.25 eV. It stays under 1 from the plasmon up to 3.25 eV, which is a clear window of 1.77 eV.", "At 633 nm, by axis, ε is 1.5 + 0.23i along b, 2.9 + 1.6i at 41° from c and 3.6 + 6.0i at 31° from a. Depending on the polarisation, the reflectance runs from 1 to 27%, a contrast of 26 points.", "Between 0.5 and 5 eV, a small sphere of it in water absorbs with its most prominent peak at 1.01 eV, where its cross-section for each volume is 38 μm² per μm³ and ε is −3.4 + 0.96i for the polarisation that absorbs most. The sphere's plasmon needs ε₁ near −3.5 and a small ε₂.", "From 0.3 eV, the lowest energy that is looked at, to 1.37 eV the crystal is hyperbolic: ε₁ is negative for one polarisation and positive for another, and in both larger in size than ε₂. The loss matters least at 0.62 eV, where ε is −14 + 2.9i along b and 6.6 + 0.27i at 7° from a. Its upper end is set by the negative ε₁, and just beyond it ε is −0.46 + 0.49i along b.", "Correlation, which makes the electrons of a narrow f band heavier, is left out, so the real plasma energies are probably lower. Its free electrons move almost only along one direction. Such a metal often opens a gap by a Peierls distortion, which needs a larger cell or less symmetry than the relaxation allows. r²SCAN+U misplaces the f levels of Ce, so the transitions from or to them are unreliable.", "The remaining notes are on the crystal's structure and ground state.", "The crystal comes out as a metal with its U, which suits insulators: a U favours moments, and an order of charges or orbitals that would open a gap can be missed."]}, "run_times": {"this_property": ["r²SCAN+U single point with independent-particle optics (10 atoms, 600 k-points, 63 empty bands, k·p interpolation between the k-points): 13 min on 16 vCPUs (Intel Xeon)."]}}